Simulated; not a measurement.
{"formula": "Nd(HCO2)3", "space_group": "R3m", "property": "electronic permittivity and Born charges", "method": {"name": "HSE06 perturbation theory, with the ions held, on the structure from r²SCAN", "program": "our DFT code", "known_error": "In our tests of HSE06 on 19 crystals without moments, the electronic permittivity was typically 2% from the measured one, and at worst 35% too low, but no tested crystal was molecular or hydrogen-bonded or had 4f in the core."}, "notes": ["The indices and the reflectance, at normal incidence, hold well below the gap and above the vibrations, and the polarisability is by Clausius and Mossotti's relation. A single permittivity is a mean over directions, and the single index and the reflectance follow from the mean electronic permittivity. The principal indices are listed lowest first, and the birefringence is their spread.", "Tensors have x along a and y in the plane of a and b, and a Born tensor is that of the atom at its site's listed position, with a row for each direction of the field. An element's sites are numbered in the structure's order.", "The structure's stability wasn't tested in HSE06.", "The remaining notes are on the crystal's structure and ground state.", "Nd is calculated as trivalent, with its 4f electrons held in the core, so their moment and levels are left out. Its PAW file is pslibrary's, regenerated with an added f projector that was set by agreement with VASP.", "The gap in r²SCAN is usually too narrow, but the 4f levels that are left out, above all Pr's and Tb's, can really lie inside a wide gap, and make the real one narrower still."], "structure": {"cell": {"a": 10.588, "c": 4.082}, "sites": [["Nd", "3a", 0, 0, 0], ["H", "9b", 0.1613, 0.8387, 0.4634], ["C", "9b", 0.1802, 0.8198, 0.2082], ["O", "9b", 0.1339, 0.8661, 0.983], ["O", "9b", 0.2485, 0.7515, 0.1628]], "relaxed_in": "r²SCAN", "starting_structure": "a measured one from the Crystallography Open Database"}, "values": {"electronic_permittivity": 2.82, "refractive_index": 1.68, "principal_refractive_indices": [1.668, 1.686, 1.686], "birefringence": 0.018, "reflectance_below_the_gap": 0.064, "electronic_polarisability_Å3_per_formula_unit": 11.9, "electronic_permittivity_tensor": [[2.84, 0, 0], [0, 2.84, 0], [0, 0, 2.78]], "born_charges_e": [{"site": "Nd", "mean": 4.18, "tensor": [[4.28, 0, 0], [0, 4.28, 0], [0, 0, 3.98]]}, {"site": "H", "mean": 0.12, "tensor": [[0.07, 0.05, -0.02], [0.05, 0.13, 0.01], [-0.02, 0.01, 0.16]]}, {"site": "C", "mean": 1.61, "tensor": [[2.52, -1.24, 0.76], [-1.24, 1.09, -0.44], [0.52, -0.3, 1.22]]}, {"site": "O1", "mean": -1.51, "tensor": [[-1.99, 0.79, -0.97], [0.79, -1.08, 0.56], [-0.41, 0.24, -1.46]]}, {"site": "O2", "mean": -1.62, "tensor": [[-2.32, 0.9, 0.22], [0.9, -1.28, -0.13], [-0.22, 0.12, -1.25]]}]}, "ground_state": {"method": "r²SCAN", "program": "our DFT code", "energy_above_hull_meV_per_atom": 122, "magnetic_order_without_4f_moments": "none"}, "run_times": {"this_property": ["Our DFT code, HSE06 single point (13 atoms, 28 k-points): 31 s on 16 vCPUs (AMD EPYC).", "Our DFT code, HSE06 DFPT permittivity and Born charges with their ground state (13 atoms, 28 k-points): 95 s on 32 vCPUs (Intel Xeon).", "Together these used 59 vCPU-minutes."]}}